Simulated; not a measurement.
{"formula": "CrH", "space_group": "P6_3/mmc", "property": "the elastic constants, and the bulk, shear and Young's moduli", "method": {"name": "small strains, starting from the crystal as relaxed in MS2", "program": "VASP 6.6.1", "run_in": "MS2", "as_run": ["VASP strained the relaxed crystal, in MS2."], "in_general": "The cell is strained slightly along each independent direction, its atoms are relaxed, and the elastic constants are read from the stresses, in the ground state's own method and magnetic order. The moduli are Hill's means for a dense polycrystal at 0 K. They say how a perfect crystal gives at first, and nothing of when it yields or breaks. Our DFT code, VASP or ABINIT gives the forces and stresses, and our own scripts fit the constants to them. Outside our DFT code they also relax the atoms, and they correct VASP's stress for its cutoff."}, "notes": ["VASP strained the relaxed crystal, in MS2."], "structure": {"cell": {"a": 2.738, "c": 4.458}, "sites": [["Cr", "2c", "1/3", "2/3", 0.25], ["H", "2a", 0, 0, 0]], "relaxed_in": "MS2", "starting_structure": "a calculated one from the Alexandria database"}, "values": {"bulk_modulus_in_GPa": null, "shear_modulus_in_GPa": null, "Young's_modulus_in_GPa": null}, "notes_on_the_results": {"notes": ["Stiffness: no result. A strained cell's calculation didn't finish."]}, "run_times": {"this_calculation": ["The learned potential PET-OMat, finite-difference Hessian to precondition DFT's relaxation, 4 runs (8 atoms): 12 to 13 s each on 4 vCPUs (AMD EPYC), summing to 51 s.", "VASP, MS2 relaxation in a fixed cell for the elastic constants, 3 runs (8 atoms, 5,250 k-points, spin-polarised, 3 steps): 41 to 85 min each on 32 vCPUs, summing to 3.4 h.", "VASP, MS2 relaxation in a fixed cell for the elastic constants, unfinished (8 atoms, 5,250 k-points, spin-polarised): 5.0 h on 32 vCPUs (Intel Xeon).", "Together these used 270 vCPU-hours."]}}